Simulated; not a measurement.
{"formula": "YAgP2S6", "space_group": "P-31c", "property": "lattice thermal conductivity", "of": {"temperature_K": 300}, "method": {"name": "the phonons' Boltzmann equation with three-phonon, four-phonon and isotope scattering, and wave-like tunnelling between branches, on forces from r²SCAN+rVV10", "program": "The DFT code, phono3py 4.13 and FourPhonon 1.3, with our own scripts for the force constants", "known_error": "In our tests near 300 K, some in PBEsol, crystals that were too anharmonic for this method or had imaginary modes came out at 0.3 to 4 times the measured value."}, "notes": ["The crystal is taken as perfectly ordered, and any mixing of its elements on one kind of site, as in a solid solution, would usually lower the conductivity, and greatly if their masses differ widely.", "Wavevectors q are in the reciprocal axes of the conventional cell.", "The remaining notes are on the crystal's structure and ground state.", "r²SCAN+rVV10 puts Cu's and Ag's filled d levels too high, so such a compound's gap is typically 0.6 to 1.1 eV too narrow, and can close."], "caution": "Some of these results are doubtful; see the notes after them.", "values": {"conductivity_W_per_m_K": null}, "structure": {"cell": {"a": 6.312, "c": 13.005}, "sites": [["Ag", "2c", "1/3", "2/3", 0.25], ["Y", "2a", 0, 0, 0.25], ["P", "4f", "1/3", "2/3", 0.664], ["S", "12i", 0.0289, 0.3555, 0.6193]], "relaxed_in": "r²SCAN+rVV10", "starting_structure": "a guess, made by putting other elements into another crystal's structure, and relaxing or resizing it with learned potentials"}, "ground_state": {"method": "r²SCAN+rVV10", "program": "dft", "energy_above_hull_meV_per_atom": 3, "magnetic_order": "none"}, "notes_on_the_results": {"notes": ["The conductivity isn't settled, since at 300 K the calculated widths of its phonons are on average 16.7% of their frequencies, counting none as over 100%, and we trust this perturbation theory only up to 8%. Without four-phonon scattering, whose calculated rates are unsure once they are so high, the mean width would be 9.6%. The fitted force constants give no imaginary phonon.", "Much of the heat would pass by tunnelling between modes, which this method overestimates in a crystal of weakly bound layers, chains or molecules. The solution itself came to 0.35 W/(m K), as a mean over directions. That and the figures below may be far off, and count as no values. In our tests, crystals that were too anharmonic mostly came out at 0.4 to 0.9 times their measured conductivities, but CuI at 4 times. The force constants were fitted to the forces in 70 randomly displaced supercells, with Born charges found by perturbation theory with r²SCAN.", "By direction, the solution came to 0.42 W/(m K) in the plane of a and b, and 0.21 along c. The lowest isn't settled, since much of it is tunnelling between modes, which this method overestimates across weakly bound layers or chains.", "The heat capacity is 1.59 MJ/(m³ K). In displacements as large as classical thermal motion's, the cubic forces are 17% of the harmonic ones. The strongest bonds set that figure, which says little of a loosely held atom. Over all the modes, most of which carry little heat, the phonons' widths are on average 16.7% of their frequencies, and would be 9.6% without four-phonon scattering. Four-phonon collisions make 32% of the scattering of those that carry the heat.", "Half of the heat is carried by phonons below 63 cm⁻¹, and nine tenths below 572, in a spectrum that reaches 601 and whose widest gap runs from 448 to 554. Half is carried by free paths of over 1.2 nm, in modes that hold 2.7% of the heat capacity. Half is carried by phonons that are faster than 1.4 km/s, and half by those that live longer than 1.1 ps. These medians follow whichever modes still carry the heat, so more scattering can raise them.", "By frequency, in steps of 100 cm⁻¹ from zero, the shares of the heat are 61, 8, 10, 8, 0 and 12%. By branch, counted from the lowest at each wavevector, the first 6 carry 5, 4, 10, 3, 4 and 12%, and the other 54 together 61%.", "These are the 8 modes with the largest shares of the heat on this mesh of 405 wavevectors, each with its number of equivalent wavevectors, its frequency, speed and lifetime, and their joint share: branch 6 at q = (1/9, 0, 1/5), ×12, 32 cm⁻¹, 3.3 km/s, 2.4 ps, 7.0%; branch 3 at q = (1/9, 0, 2/5), ×12, 22 cm⁻¹, 1.9 km/s, 4.6 ps, 3.7%; branch 6 at q = (1/9, 0, 0), ×6, 31 cm⁻¹, 3.7 km/s, 1.3 ps, 3.2%; branch 1 at q = (0, 0, 1/5), ×2, 8 cm⁻¹, 1.6 km/s, 27 ps, 2.9%; branch 2 at q = (0, 0, 1/5), ×2, 8 cm⁻¹, 1.6 km/s, 27 ps, 2.9%; branch 3 at q = (1/9, 0, 1/5), ×12, 18 cm⁻¹, 1.8 km/s, 2.0 ps, 1.9%; branch 5 at q = (1/9, 0, 2/5), ×12, 30 cm⁻¹, 2.2 km/s, 1.8 ps, 1.9%; branch 6 at q = (1/9, 0, 2/5), ×12, 33 cm⁻¹, 2.1 km/s, 1.7 ps, 1.6%. The modes nearest Γ also stand for the longer waves that the mesh misses, so their shares, and those of the lowest frequencies, depend on the mesh. The four-phonon rates are sampled at random, so the lifetime and share of a mode that is scattered mostly that way can be far off.", "It would be 28% higher without four-phonon scattering, 1% higher with one isotope of each element, and the same by relaxation times. Tunnelling between modes gives 56% of it, or 0.20 W/(m K), which is left out of the shares of the heat above. Our own correction for the longest sound waves, which phono3py's mesh samples poorly, gives 3% of the conductivity. In grains of 100 nm, whose walls scatter every phonon, it is 0.34 W/(m K), or 97% as much. That includes 0.20 W/(m K) of tunnelling, which was calculated again with the walls' scattering added to the modes' widths. Of the heat in those grains, tunnelling aside, half is carried below 67 cm⁻¹ and nine tenths below 572, and the lowest three branches carry 18%. Tunnelling isn't calculated again for the mean values without four-phonon scattering and with one isotope of each element, but is held at 0.20 W/(m K).", "By the fitted force constants, the lowest optical mode at Γ is 16 cm⁻¹, moving the atoms mostly along c, with 86% of its kinetic energy on Ag and 12% on S; and the lowest mode of the waves that double the cell, at A, is 15 cm⁻¹, moving the atoms mostly along c, with 85% of its kinetic energy on Ag and 13% on S. Under 40 cm⁻¹ the fit can be off by tens of cm⁻¹, and can hide a weak instability. A mode can be low because its atoms are heavy, so these shares needn't show which atom is held most loosely.", "At 300 K its phonons are strongly damped. Heat then also shifts their frequencies, which is left out, and can change the value by a third or more.", "A separate calculation of its harmonic spectrum, by frozen waves, found no imaginary mode at its own wavevectors."]}, "run_times": {"this_property": ["Drawing of randomly displaced supercells: 2 s on 4 vCPUs (AMD EPYC).", "r²SCAN+rVV10 single point, 74 runs: from 8 s (60 atoms, 6 k-points) to 48 s (100 atoms, 12 k-points) on 16 vCPUs, summing to 22 min.", "r²SCAN DFPT permittivity and Born charges with their ground state (20 atoms, 48 k-points, further k-points of its own for the field's response): 25 s on 16 vCPUs (AMD EPYC).", "phono3py and FourPhonon, phonon Boltzmann transport with three-phonon scattering and randomly sampled four-phonon processes, after a fit of force constants to given forces (20 atoms, 405 three-phonon q-points): 4.2 min on 16 vCPUs (AMD EPYC).", "Together these used 7.0 vCPU-hours."]}}